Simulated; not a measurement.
{"material": "amorphous In₈₄Si₁₆ oxide", "nominal_atomic_percent": {"In": 32.56, "O": 61.24, "Si": 6.2}, "how_its_cells_were_made": "The learned potential PET-MAD-S 1.6 cooled 6 melts of about 98 atoms (starting temperature 3000 to 3600 K) at 67 to 230 K/ps, with its pressure corrected to DFT's, to 45% of their starting temperature, and then to 300 K in a few ps. VASP, in r²SCAN+rVV10 without spin, then relaxed each glass's atoms and volume at 0 K. Springs kept the hot anions from pairing. So fast a quench leaves more disorder than a real glass has, and the composition may really crystallise or unmix.", "cell": "Number 3 of 6. One cell's values scatter about the glass's.", "atoms_in_the_cell": {"In": 32, "O": 60, "Si": 6}, "structure": {"method": "A learned potential's quench, last relaxed in r²SCAN+rVV10 by our DFT code.", "cubic_cell_side_angstrom": 11.001, "positions_angstrom": {"In": [[8.4, 10.3, 8.74], [3.56, 10.45, 6.79], [5.41, 3.93, 1.7], [0.51, 0.66, 5.77], [7.32, 7.57, 10.53], [7.29, 6.69, 2.91], [2.83, 9.14, 0.96], [9.45, 5.14, 0.08], [3.13, 1.23, 3.22], [9.87, 2.08, 9.47], [0.08, 9.1, 3.43], [0.34, 0.91, 1.84], [4.24, 6.41, 7.1], [4.84, 9.29, 9.37], [7.73, 5.19, 7.74], [6.06, 0.74, 4.61], [6.3, 8.58, 6.53], [6.04, 4.15, 5.07], [8.05, 2.05, 6.94], [3.93, 0.94, 0.05], [10.71, 3.98, 6.55], [1.35, 6.35, 1.01], [3.01, 3.1, 5.87], [3.76, 6.45, 3.88], [10.66, 9.41, 0.01], [10.19, 7.28, 8.4], [8.0, 10.04, 1.95], [1.48, 0.26, 9.16], [0.91, 4.16, 3.05], [8.93, 3.38, 4.0], [1.55, 5.29, 8.93], [9.53, 6.68, 4.94]], "O": [[2.29, 4.65, 10.9], [5.52, 8.03, 4.5], [10.14, 9.23, 8.87], [8.02, 1.26, 8.93], [1.64, 4.14, 7.19], [6.42, 8.62, 2.17], [8.75, 3.13, 0.03], [1.85, 2.75, 4.17], [0.91, 8.33, 1.61], [5.49, 5.38, 3.21], [10.84, 0.62, 10.72], [2.42, 2.06, 10.11], [9.96, 2.24, 5.6], [4.13, 4.87, 5.62], [3.14, 7.1, 0.18], [5.53, 10.58, 6.23], [9.23, 3.56, 7.98], [1.25, 2.77, 1.42], [9.09, 7.82, 3.28], [1.22, 0.12, 3.74], [7.87, 5.25, 4.48], [3.6, 5.75, 8.92], [7.71, 10.45, 4.08], [10.7, 5.24, 1.7], [7.59, 0.91, 1.16], [4.58, 2.26, 4.56], [9.6, 5.96, 6.88], [4.37, 2.19, 1.64], [8.49, 9.2, 0.04], [5.07, 4.97, 0.03], [6.85, 8.99, 8.68], [2.44, 0.2, 1.43], [10.09, 10.24, 1.98], [2.49, 1.17, 6.38], [4.7, 10.03, 0.27], [1.71, 9.52, 6.41], [2.35, 5.59, 2.73], [8.33, 8.48, 5.91], [3.65, 0.0, 8.87], [10.19, 10.16, 5.06], [7.79, 6.15, 0.98], [0.12, 6.38, 10.1], [7.36, 3.37, 2.24], [0.27, 3.58, 9.95], [0.06, 1.01, 7.89], [1.63, 9.48, 10.22], [4.32, 8.51, 7.51], [4.84, 10.57, 3.36], [6.3, 6.48, 6.9], [2.92, 7.23, 5.63], [3.76, 8.28, 2.69], [10.54, 4.73, 4.55], [9.63, 2.21, 2.39], [8.5, 6.23, 9.38], [6.57, 3.63, 7.08], [7.31, 2.38, 4.89], [5.36, 7.32, 10.02], [0.45, 7.68, 4.97], [8.22, 10.94, 6.62], [1.14, 7.09, 7.53]], "Si": [[8.63, 10.0, 5.37], [4.24, 6.18, 10.41], [5.15, 8.97, 3.2], [1.57, 3.21, 10.9], [8.29, 2.33, 1.38], [1.54, 7.92, 6.17]]}}, "density": {"method": "The volume that VASP's r²SCAN+rVV10 gave after the learned potential's quench.", "known_error": "It was 4% from the measured density (root mean square) in 45 oxide glasses and dense films.", "g_per_cm3": 5.99}, "thermal_conductivity": {"method": "Calculated by the harmonic theory of Allen and Feldman, in r²SCAN+rVV10 without spin, by our plane-wave PAW DFT code. That relaxed the cell's atoms again at its volume, to 0.003 eV/Å, and found its force constants by perturbation theory, at 500 eV and Γ. They were interpolated to 4×4×4 wavevectors, with the long-ranged forces of the Born charges. A mode's diffusivity sums its couplings to the others by the heat flux, and we gave that sum's delta function a Gaussian's standard deviation of 1.1 meV, which is four spacings of the lower half of the modes. The modes have Bose–Einstein statistics, and the structure is frozen at every temperature. Anharmonicity, the long free paths of sound waves, any electrons' heat and a film's interfaces are left out.", "known_error": "It usually reads low, and it failed its check on films. For about 55 bulk oxide glasses at room temperature, it gave a median 0.8 of the measured value, and 0.65 to 1.1 for eight in ten. About a quarter of those were measured as diffusivities, which we multiplied by our own heat capacities. For 19 oxide and nitride films the median was 0.8 too, but that range was 0.5 to 1.6, and it predicted the changes between one laboratory's films no better than assuming none. In–Zn and In–Ga–Zn oxides read 0.45 to 0.75, and no oxide of Hf or Zr could be checked. Other temperatures are nearly unchecked, and the cold values can be much lower still, as Si₃N₄'s was at 100 K.", "at_300_k_w_per_m_k": 0.664, "along_x_y_and_z_at_300_k_w_per_m_k": [0.678, 0.681, 0.633], "by_temperature_w_per_m_k": {"100 K": 0.384, "150 K": 0.498, "200 K": 0.575, "250 K": 0.628, "300 K": 0.664, "400 K": 0.708, "500 K": 0.733, "600 K": 0.747}}, "dielectric_response": {"method": "Perturbation theory in r²SCAN+rVV10 by our DFT code, on a shifted 2×2×2 mesh, with the ions' part from the harmonic modes at Γ. One soft mode can dominate that part in a cell.", "known_error": "These weren't themselves checked against measurements. In 356 oxide cells both constants were a median 2% above those of a method in VASP, whose static constant erred by about 25% against measured oxides. That one was 1.6 to 1.8 times too high for five of nine films with much La or Zr, and only 0.4 to 0.6 of the four highest measured constants, those of Nb₂O₅, SrTa₂O₆, LaLuO₃ and a bismuth borate.", "electronic_dielectric_constant": 3.91, "static_dielectric_constant": 13.0, "mean_born_charges_e": {"In": 3.2, "O": -2.03, "Si": 3.28}}, "notes_on_the_results": {"remarks": ["1 of the 6 melts showed Bragg peaks at first, and ended amorphous only when cooled again, faster."]}, "run_times": ["r²SCAN+rVV10 relaxation, perturbation theory with a field and Allen–Feldman sums in our DFT code (98 atoms): 659 s on 16 vCPUs (AMD EPYC)."]}